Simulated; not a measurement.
{"formula": "Ba4HfTi3O12", "space_group": "I4mm", "property": "vacancy", "of": {"defect": "Ba vacancy", "charge": 0}, "method": {"name": "r²SCAN supercell, relaxed in a fixed cell", "program": "dft", "known_error": "In 25 pure metals the vacancy's energy was 0.3 eV from the measured one on average and up to 1.1 eV off, and five vacancies other than O's in compounds with a gap were 0.2 to 1.1 eV too low; no alloy or metallic compound was checked, and of magnetic compounds only two oxides, whose O vacancies were 0.3 and 0.9 eV too high."}, "notes": ["Only the neutral defect was calculated, though in a crystal with a gap a charged one may cost less.", "The values leave out spin–orbit coupling.", "The remaining notes are on the crystal's structure and ground state.", "The gap in r²SCAN is typically 20 to 30% too narrow, by our tests."], "structure": {"cell": {"a": 8.061, "c": 8.185}, "sites": [["Ba", "8c", 0.2493, 0.2493, 0], ["Hf", "2a", 0, 0, 0.2527], ["Ti", "2a", 0, 0, 0.7507], ["Ti", "4b", 0, 0.5, 0.2377], ["O", "2a", 0, 0, 0.0001], ["O", "2a", 0, 0, 0.5129], ["O", "4b", 0, 0.5, 0.0154], ["O", "8d", 0.2496, 0, 0.7557], ["O", "8d", 0.2574, 0, 0.2584]], "relaxed_in": "r²SCAN", "starting_structure": "an ordered model of a disordered alloy, made by putting other elements into a structure from the Materials Project or the Crystallography Open Database and relaxing it with the learned potential PET-OMat"}, "values": {"formation_energy_with_its_atom_put_in_its_element_eV": null, "element_as": null, "change_of_net_moment_muB": null}, "ground_state": {"method": "r²SCAN", "program": "dft", "energy_above_hull_meV_per_atom": 8, "magnetic_order": "none"}, "notes_on_the_results": {"notes": ["Its energy isn't settled. The crystal itself has a lower form, into which the defect lets it relax. With the atom put back, the supercell of 80 atoms relaxes to 4 meV per atom under the crystal, or 0.32 eV in all. There Ti has moved furthest, by 0.13 Å, and to within 0.1 Å the space group is Cmc2_1. In a supercell of 80 atoms that repeats every 11.4 Å, the calculation gave 9.28 eV for the vacancy, against bcc Ba (space group Im-3m). That is after 0.48 eV was taken off, by an estimate, for electrons or holes that crowd the bands. The vacancy is set against the supercell relaxed without it, which lies 0.32 eV under the undistorted crystal. A lone vacancy's energy in this crystal may be very different, so nothing here counts as a value. A learned potential (PET-OMat) gave DFT its first guess. Four further starting structures for DFT had a new bond between two of the vacancy's anions. Those gave no clearly lower form."]}, "run_times": {"this_property": ["The learned potential PET-OMat, relaxations of a supercell with a vacancy (79 atoms, 1 defect position): 40 s on 16 vCPUs (AMD EPYC).", "r²SCAN relaxation in a fixed cell, 6 runs (2×2×2 k-mesh): from 32 s (80 atoms, 6 steps) to 85 s (79 atoms, 11 steps) on 16 vCPUs (AMD EPYC), summing to 6.6 min.", "r²SCAN single point, 14 runs: from 26 s (79 atoms, 2×2×2 k-mesh) to 75 s (79 atoms, 2×2×2 k-mesh, spin-polarised) on 16 vCPUs (AMD EPYC), summing to 12 min.", "r²SCAN single point, 2 runs (20 atoms): 13 s (32 k-points) and 17 s (4×4×4 k-mesh) on 4 vCPUs (AMD EPYC).", "Together these used 5.3 vCPU-hours.", "Its runs, timed or not, include those on the perfect crystal, but not any shared ones behind its element's energy."]}}